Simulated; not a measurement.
{"formula": "HfTiMn", "space_group": "Amm2", "property": "relaxed structure and formation energy", "method": {"name": "r²SCAN", "program": "dft", "known_error": "On magnetic metals in our tests, it missed measured formation enthalpies by 0.08 eV per atom and volumes by 2% on average. Its competing phases and elements may have used any of our builds. Put on one zero, their energies agreed within 0.13 meV per atom in nine of ten, but about one magnetic run in fifty ended in another state."}, "notes": ["A learned potential took the relaxation's first steps, and DFT finished it. No distortion of lower symmetry was looked for, except any that an order of spins or orbitals brings, so the crystal may be unstable against one.", "The values with spin–orbit coupling rest on a further run, with no atom moved and the spins started along c. All the others leave it out.", "The hull is built from a list of measured and predicted phases of these elements, in the same method. Most of those were relaxed by a learned potential and then loosely by DFT, which in a few left the potential's cell as it was.", "In our tests the cohesive energies of 22 transition metals missed by 0.4 eV per atom on average, and a compound carries its elements' errors in proportion.", "The states at the Fermi level are averaged over about 0.1 eV.", "A label such as Hf1 counts that element's sites, in the structure's order.", "The formation energy is relative to hcp Hf, ω-Ti (lower in r²SCAN than its usual form) and antiferromagnetic δ-Mn (lower in r²SCAN than its usual form).", "Our list of phases has no other structure of this formula, so none was compared.", "r²SCAN can give a metal moments that are too large, or that the real one lacks, and can choose the wrong order.", "r²SCAN's large moments on Mn made several metals' volumes over 5% too large in our tests."], "values": {"formation_energy_eV_per_atom": -0.066, "energy_above_hull_meV_per_atom": 38, "cohesive_energy_eV_per_atom": 4.82, "band_gap_eV": 0.0, "states_at_fermi_level_per_eV_per_atom": 0.99, "unenhanced_sommerfeld_coefficient_mJ_per_K2_per_mol_of_atoms": 2.33, "density_g_per_cm3": 8.92, "volume_Å3_per_atom": 17.46, "magnetic_order": "ferrimagnetic", "kind_of_order_is_decided_in_this_method": true, "net_moment_μB_per_formula_unit": 0.23, "formation_energy_with_spin_orbit_eV_per_atom": -0.07, "band_gap_with_spin_orbit_eV": 0.0, "states_at_fermi_level_with_spin_orbit_per_eV_per_atom": 0.99, "dimensions_of_bonding": 3, "is_polar": true, "nearest_neighbours_Å": {"Mn–Mn": 2.52, "Ti–Mn": 2.57, "Hf–Ti": 2.99, "Hf–Mn": 3.03}, "neighbours": {"Hf1": "5 Mn (2 at 3.03, 1 at 3.04 and 2 at 3.16 Å), 7 Ti at 3.07 to 3.18 Å and 4 Hf (1 at 3.18, 2 at 3.29 and 1 at 3.34 Å)", "Hf2": "5 Ti (1 at 2.99, 2 at 3.14 and 2 at 3.17 Å), 7 Mn at 3.03 to 3.19 Å and 4 Hf (1 at 3.08, 1 at 3.18 and 2 at 3.29 Å)", "Ti1": "4 Mn (1 at 2.61, 2 at 2.62 and 1 at 2.67 Å), 2 Ti at 2.77 Å and 6 Hf at 2.99 to 3.18 Å [icosahedron]", "Ti2": "2 Mn at 2.57 and 2.69 Å, 4 Ti (1 at 2.60, 1 at 2.76 and 2 at 2.77 Å) and 6 Hf (2 at 3.09 and 4 at 3.14 Å) [icosahedron]", "Mn1": "6 Ti (2 at 2.57, 2 at 2.61 and 2 at 2.69 Å) and 6 Hf (4 at 3.16 and 2 at 3.19 Å) [icosahedron]", "Mn2": "4 Mn (2 at 2.52 and 2 at 2.74 Å), 2 Ti at 2.67 Å and 6 Hf (2 at 3.04 and 4 at 3.09 Å) [icosahedron]", "Mn3": "4 Mn at 2.52 to 2.76 Å, 2 Ti at 2.62 Å and 6 Hf (4 at 3.03 and 2 at 3.07 Å) [icosahedron]"}, "lowest_mixture_of_other_formulas": [{"formula": "HfMn2", "space_group": "P6_3/mmc", "share_of_atoms": 0.5, "formation_energy_eV_per_atom": -0.192, "structure_is_from": "the Materials Project"}, {"formula": "HfTi2", "space_group": "P6/mmm", "share_of_atoms": 0.5, "formation_energy_eV_per_atom": -0.017, "structure_is_from": "OQMD"}], "energy_above_that_mixture_meV_per_atom": 38}, "structure": {"cell": {"a": 8.646, "b": 5.36, "c": 9.044}, "sites": [["Hf", "4c", 0.1933, 0, 0], ["Hf", "4c", 0.3217, 0, 0.3295], ["Ti", "4c", 0.2566, 0, 0.6538], ["Ti", "4d", 0, 0.2425, 0.2569], ["Mn", "2a", 0, 0, 0.5021], ["Mn", "2b", 0.5, 0, 0.8352], ["Mn", "4e", 0.5, 0.2421, 0.0735]], "relaxed_in": "r²SCAN", "before_relaxation": {"source": "a calculated one from the Alexandria database", "space_group": "Amm2", "cell": {"a": 8.556, "b": 5.285, "c": 8.627}, "sites": [["Hf", "4c", 0.2045, 0, 0], ["Hf", "4c", 0.327, 0, 0.3333], ["Ti", "4c", 0.2669, 0, 0.6626], ["Ti", "4d", 0, 0.2411, 0.2549], ["Mn", "2a", 0, 0, 0.5095], ["Mn", "2b", 0.5, 0, 0.8412], ["Mn", "4e", 0.5, 0.239, 0.0795]]}}, "run_times": {"relaxation_and_ground_state": ["The learned potential PET-OMat, first guess at the structure, which DFT may not use (12 atoms): 7 s on 4 vCPUs (AMD EPYC).", "r²SCAN single point, 2 runs (12 atoms, 48 k-points, spin-polarised): 5.0 to 12 min each on 4 vCPUs (Intel Xeon).", "r²SCAN single point, 4 runs (12 atoms, spin-polarised, light settings): from 3.2 min (240 k-points) to 7.0 min (256 k-points) on 16 vCPUs (Intel Xeon), summing to 21 min.", "r²SCAN relaxation, 8 runs (spin-polarised): from 39 s (12 atoms, 180 k-points, 2 steps) to 6.5 min (24 atoms, 90 k-points, 9 steps) on 16 vCPUs (Intel Xeon), summing to 23 min.", "r²SCAN single point, 31 runs (spin-polarised): from 25 s (12 atoms, 180 k-points, light settings) to 2.9 min (24 atoms, 128 k-points, light settings) on 16 vCPUs (Intel Xeon), summing to 36 min.", "r²SCAN single point with band energies (12 atoms, 500 k-points, bands at 193 k-points, spin-polarised): 1.8 min on 16 vCPUs (Intel Xeon).", "r²SCAN single point with density of states (12 atoms, 108 k-points, 864-point k-mesh for the density of states, spin-polarised): 75 s on 16 vCPUs (Intel Xeon).", "r²SCAN+SOC single point with density of states (12 atoms, 108 k-points, 864-point k-mesh for the density of states): 2.8 min on 16 vCPUs (Intel Xeon).", "Together these used 24 vCPU-hours."]}}